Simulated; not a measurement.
{"formula": "Ba3PbO4", "space_group": "C2/m", "property": "spin–orbit splittings at the band edges", "method": {"name": "r²SCAN with spin–orbit coupling", "program": "dft", "known_error": "In our tests on 11 semiconductors with no atom heavier than tellurium, r²SCAN's split-off energies were typically 5% under the measured ones (in Carrier and Wei, arXiv:cond-mat/0403409), while its gaps are usually too narrow, and its spin splittings have had only one test against measurement (Sakano et al., arXiv:1205.3005)."}, "notes": ["The bands, and so the gap, were made self-consistent with spin–orbit coupling, with no atom moved.", "The crystal has an inversion, which with time reversal keeps every level twofold, so no band's spins are split.", "Coordinates of k are in the reciprocal axes of the conventional cell.", "The remaining notes are on the crystal's structure and ground state.", "The gap in r²SCAN is typically 20 to 30% too narrow, by our tests."], "structure": {"cell": {"a": 7.734, "b": 7.871, "c": 10.942, "beta": 90.01}, "sites": [["Ba", "4g", 0, 0.248, 0], ["Ba", "4h", 0, 0.2489, 0.5], ["Ba", "4i", 0.2481, 0, 0.7475], ["Pb", "4i", 0.242, 0, 0.2626], ["O", "4i", 0.2476, 0, 0.4878], ["O", "4i", 0.2469, 0, 0.9755], ["O", "8j", 0.047, 0.2042, 0.2565]], "relaxed_in": "r²SCAN", "starting_structure": "a calculated one from the Alexandria database"}, "values": {"r²SCAN_gap_without_the_coupling_eV": 2.5, "r²SCAN_gap_with_the_coupling_eV": 2.51, "valence_top_at": "near k = (0, 0.94, 0.5)", "conduction_bottom_at": "Γ", "valence_spin_splitting_meV": 0, "valence_spin_splitting_coefficient_α_eV_Å": 0, "conduction_spin_splitting_meV": 0, "conduction_spin_splitting_coefficient_α_eV_Å": 0}, "ground_state": {"method": "r²SCAN", "program": "dft", "energy_above_hull_meV_per_atom": 16, "magnetic_order": "none"}, "notes_on_the_results": {"notes": ["Without the coupling, neither edge is a threefold level that lies clear of the other bands, so no split-off energy is given.", "The remaining notes are on the crystal's structure and ground state.", "Another structure of this formula, one from our own calculations in space group R3m, lies 14 meV per atom below the crystal."]}, "run_times": {"this_property": ["r²SCAN+SOC single point with band energies (16 atoms, 30 k-points, with a search for the band edges over many further k-points): 23 s on 16 vCPUs (Intel Xeon)."]}}